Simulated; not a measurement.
{"formula": "La2MnSb4", "space_group": "P-4m2", "property": "relaxed structure and formation energy", "method": {"name": "r²SCAN+rVV10", "program": "dft"}, "notes": ["A learned potential took the relaxation's first steps, and DFT finished it. No distortion of lower symmetry was looked for, except any that an order of spins or orbitals brings, so the crystal may be unstable against one.", "The values with spin–orbit coupling rest on a further run, with no atom moved and the spins started along c. All the others leave it out.", "The hull is built from a list of measured and predicted phases of these elements, in the same method. Most of those were relaxed by a learned potential and then loosely by DFT, which in a few left the potential's cell as it was.", "In our tests the cohesive energies of 22 transition metals missed by 0.4 eV per atom on average, and a compound carries its elements' errors in proportion.", "The states at the Fermi level are averaged over about 0.1 eV.", "A label such as Sb1 counts that element's sites, in the structure's order.", "Our list of phases has no other structure of this formula, so none was compared.", "r²SCAN+rVV10 can give a metal moments that are too large, or that the real one lacks, and can choose the wrong order."], "values": {"formation_energy_eV_per_atom": -0.918, "energy_above_hull_meV_per_atom": 36, "cohesive_energy_eV_per_atom": 4.22, "band_gap_eV": 0.0, "states_at_fermi_level_per_eV_per_atom": 0.33, "unenhanced_sommerfeld_coefficient_mJ_per_K2_per_mol_of_atoms": 0.77, "density_g_per_cm3": 6.68, "volume_Å3_per_atom": 29.1, "magnetic_order": "ferromagnetic", "kind_of_order_is_decided_in_this_method": true, "net_moment_μB_per_formula_unit": 4.52, "formation_energy_with_spin_orbit_eV_per_atom": -0.921, "band_gap_with_spin_orbit_eV": 0.0, "states_at_fermi_level_with_spin_orbit_per_eV_per_atom": 0.33, "dimensions_of_bonding": 3, "is_polar": false, "nearest_neighbours_Å": {"Mn–Sb": 2.67, "Sb–Sb": 3.13, "La–Sb": 3.33}, "neighbours": {"La": "8 Sb (4 at 3.33 and 4 at 3.39 Å) and 2 Mn at 3.43 Å", "Mn": "4 Sb at 2.67 Å and 4 La at 3.43 Å", "Sb1": "4 Sb at 3.13 Å and 4 La at 3.39 Å", "Sb2": "4 Sb at 3.13 Å and 4 La at 3.39 Å", "Sb3": "2 Mn at 2.67 Å (112° apart) and 4 La at 3.33 Å"}, "lowest_mixture_of_other_formulas": [{"formula": "La4Mn3Sb8", "space_group": "I-42m", "share_of_atoms": 0.714, "formation_energy_eV_per_atom": -0.919, "structure_is_from": "the Materials Project"}, {"formula": "LaSb2", "space_group": "Cmce", "share_of_atoms": 0.286, "formation_energy_eV_per_atom": -1.043, "structure_is_from": "the Materials Project"}], "energy_above_that_mixture_meV_per_atom": 36}, "structure": {"cell": {"a": 4.428, "c": 10.388}, "sites": [["La", "2g", 0, 0.5, 0.2524], ["Mn", "1a", 0, 0, 0], ["Sb", "1c", 0.5, 0.5, 0.5], ["Sb", "1d", 0, 0, 0.5], ["Sb", "2g", 0, 0.5, 0.8562]], "relaxed_in": "r²SCAN+rVV10", "before_relaxation": {"source": "a calculated one from the Materials Project", "space_group": "P-4m2", "cell": {"a": 4.478, "c": 10.234}, "sites": [["La", "2g", 0, 0.5, 0.2508], ["Mn", "1a", 0, 0, 0], ["Sb", "1c", 0.5, 0.5, 0.5], ["Sb", "1d", 0, 0, 0.5], ["Sb", "2g", 0, 0.5, 0.8588]]}}, "notes_on_the_results": {"notes": ["The formation energy is relative to double hcp La, antiferromagnetic δ-Mn (lower in r²SCAN+rVV10 than its usual form) and rhombohedral Sb."], "on_the_method": {"known_error": "On compounds with a large volume per atom in our tests, it missed measured formation enthalpies by 0.06 eV per atom and volumes by 1.7% on average. Its competing phases and elements may have used any of our builds. Put on one zero, their energies agreed within 0.13 meV per atom in nine of ten, but about one magnetic run in fifty ended in another state."}}, "run_times": {"relaxation_and_ground_state": ["r²SCAN+rVV10 single point, 2 runs (7 atoms, spin-polarised): 15 s (75 k-points) and 25 s (256 k-points, light settings) on 4 vCPUs (AMD EPYC).", "r²SCAN+rVV10 single point, 9 runs (spin-polarised): from 9 s (7 atoms, 432 k-points) to 31 s (28 atoms, 64 k-points, light settings) on 16 vCPUs (AMD EPYC), summing to 2.2 min.", "r²SCAN+rVV10 relaxation, 4 runs (spin-polarised): from 17 s (7 atoms, 196 k-points, 6 steps) to 33 s (14 atoms, 256 k-points, 4 steps) on 16 vCPUs (AMD EPYC), summing to 97 s.", "r²SCAN+rVV10 single point with band energies (7 atoms, 512 k-points, bands at 121 k-points, spin-polarised): 27 s on 16 vCPUs (AMD EPYC).", "r²SCAN+rVV10 single point with density of states (7 atoms, 147 k-points, 1,176-point k-mesh for the density of states, spin-polarised): 17 s on 16 vCPUs (AMD EPYC).", "r²SCAN+rVV10+SOC single point with density of states (7 atoms, 147 k-points, 1,176-point k-mesh for the density of states): 40 s on 16 vCPUs (AMD EPYC).", "Together these used 87 vCPU-minutes."]}}